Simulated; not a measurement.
{"formula": "Ba2Ge", "space_group": "Pnma", "property": "point defect", "of": {"defect": "C on Ge's site"}, "method": {"name": "DD-RSH-CAM supercell at one k-point, with the atoms held where r²SCAN left them after a search in PBEsol, and corrected for its size", "program": "VASP 6.6.1, with our DFT code for the band gap and the permittivities, and pydefect 0.10.1 for the correction"}, "notes": ["Charges from +4 to −2 were calculated, in a supercell of 48 atoms whose images lie 13.2 Å apart. There, at one mean-value k-point, away from Γ, VASP relaxed 25 defect structures with PBEsol, and then, with r²SCAN, the best at each charge that the defect held. A relaxation stops, often at its first step in the second functional, once it is predicted to gain under 4 meV more in the first or 8 meV in the second, and that gain is counted. One that runs out of steps may have up to 50 meV left. The size correction (after Kumagai and Oba) uses a static permittivity of 25 to 38 by axis, from our DFT code's perturbation theory with r²SCAN. That functional gives this crystal a direct gap of only 0.19 eV, so the permittivity is a rough one, from a coarse k-mesh that avoids the points of high symmetry.", "VASP then ran DD-RSH-CAM on four of the defect's structures and on the perfect cell, with the atoms held. Those are the states that were stable in r²SCAN or might become so, and the hybrid hasn't tested any other charge. The valence-band top is the perfect cell's highest level, moved by r²SCAN's step from its k-point to the true top, and the gap of 0.2 eV is DD-RSH-CAM's by our DFT code. DD-RSH-CAM's share of exact exchange falls from 100% at short range to 6% at long range, which is the inverse of the crystal's electronic permittivity, and is half way between at 0.4 Å."], "caution": "Some of these results are doubtful; see the notes after them.", "values": {"host_band_gap_eV": 0.19, "stable_charges": [1, 0], "further_charges_may_be_stable": true, "transition_levels": [{"charges": "+1/0", "above_valence_band_eV": null, "below_conduction_band_eV": null}]}, "structure": {"cell": {"a": 8.485, "b": 5.443, "c": 10.143}, "sites": [["Ba", "4c", 0.0173, 0.25, 0.1716], ["Ba", "4c", 0.1466, 0.25, 0.5846], ["Ge", "4c", 0.2491, 0.25, 0.9017]], "relaxed_in": "r²SCAN", "starting_structure": "a measured one from the Crystallography Open Database"}, "ground_state": {"method": "r²SCAN", "program": "our DFT code", "energy_above_hull_meV_per_atom": 0, "magnetic_order": "none"}, "notes_on_the_results": {"notes": ["Those differ slightly, which adds to the error of any difference between the runs, and can by itself fail a check.", "As the Fermi level rises through the gap, the defect's charge goes from +1 to 0. (+1/0) isn't settled: at a charge of 0, a further electron may well be held like the one before it, but this method can't show by how much. It isn't known whether the defect can turn negative.", "Counting from the valence-band top, the study from r²SCAN's energies, in HSE06's gap of 0.3 eV, has (+2/+1) at 0.03 eV; (+1/0) not settled. That puts (+2/+1) 0.28 eV below HSE06's conduction-band bottom.", "At a charge of +1, with one unpaired electron and 50% of the atoms' spin on one C, it has 1 Ge at 1.95 Å and 2 Ba at 2.85 to 3.19 Å, where Ge had 7 Ba at 3.33 to 3.61 Å (of which 5 Ba are now 5.74 to 5.97 Å away), and lies 3.8 Å off the site.", "These further numbers aren't settled. By DD-RSH-CAM's own states, at +3, +2, +1 and 0, (+1/0) lies 0.07 eV inside the conduction band.", "At a charge of +1 it has moved so far that it is really an interstitial beside a vacancy. An electron that might trap itself beside it wasn't sought. Only the nearest neighbours are listed, so longer bonds may be left out.", "The remaining notes are on the crystal's structure and ground state.", "In r²SCAN, a gap as narrow as this crystal's is often half the real one, or less."], "on_the_method": {"known_error": "This sort of defect wasn't checked systematically, but donors' levels deeper than 0.1 eV were 0.4 eV from measured ones on average, and anion vacancies' 0.2 eV."}}, "run_times": {"this_property": ["Our DFT code, r²SCAN DFPT permittivity and Born charges with their ground state (12 atoms, 90 k-points, further k-points of its own for the field's response): 1.8 min on 16 vCPUs (AMD EPYC).", "Our DFT code, RPA@r²SCAN dielectric matrix at one q-point with its ground state (12 atoms, 2 k-points, 1,954 empty bands, 150 eV screening cutoff): 72 s on 16 vCPUs (AMD EPYC).", "Our DFT code, DD-RSH-CAM single point (12 atoms, 32 k-points): 1.9 min on 32 vCPUs (AMD EPYC).", "Our DFT code, DD-RSH-CAM's screened stand-in single point with band energies, 2 runs (12 atoms, 32 k-points): 2.4 min (bands at 2 k-points) and 2.4 min (bands at 4 k-points) on 32 vCPUs (AMD EPYC).", "Our DFT code, r²SCAN single point, 2 runs (12 atoms): 12 s (24 k-points) and 19 s (90 k-points) on 4 vCPUs (AMD EPYC).", "Our DFT code, HSE06 single point with band energies, 2 runs (12 atoms, 32 k-points): 1.9 min (bands at 2 k-points) and 2.0 min (bands at 4 k-points) on 32 vCPUs (AMD EPYC).", "Our DFT code, r²SCAN single point with band energies (12 atoms, 54 k-points, bands at 4 k-points): 17 s on 4 vCPUs (AMD EPYC).", "Our DFT code, r²SCAN DFPT permittivity and Born charges with their ground state (12 atoms, 24 k-points): 3.1 min on 16 vCPUs (AMD EPYC).", "Our DFT code, r²SCAN DFPT Γ-point phonons with their ground state (12 atoms, 24 k-points): 9.8 min on 16 vCPUs (AMD EPYC).", "pydefect, finite-size charge corrections, 28 runs: 2 to 3 s each on 4 vCPUs (AMD EPYC), summing to 61 s.", "Its runs, timed or not, include those on the perfect crystal, and the semilocal search for the defect's structures."]}}